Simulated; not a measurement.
{"formula": "Tl3Cu3Ta2S8", "space_group": "C2", "property": "point defect", "of": {"defect": "Ta vacancy"}, "method": {"name": "HSE06 supercell at one k-point, with the atoms held where r²SCAN+rVV10 left them after a search in PBEsol, and corrected for its size", "program": "VASP 6.6.1, with our DFT code for the band gap and the permittivities, and pydefect 0.10.1 for the correction"}, "notes": ["Charges from +3 to −5 were calculated, in a supercell of 64 atoms whose images lie 11.7 Å apart. There, at one mean-value k-point, away from Γ, VASP relaxed 65 defect structures with PBEsol, and then, with r²SCAN+rVV10, the best at each charge that the defect held. A relaxation stops, often at its first step in the second functional, once it is predicted to gain under 4 meV more in the first or 8 meV in the second, and that gain is counted. One that runs out of steps may have up to 50 meV left. The size correction (after Kumagai and Oba) uses a static permittivity of 13.4 to 18.8 by axis.", "Only the nearest neighbours are listed, so longer bonds may be left out.", "In such a compound of Tl, HSE06's gap may be too wide as well as too narrow, and the levels' depths err with it.", "The remaining notes are on the crystal's structure and ground state.", "r²SCAN+rVV10 puts Cu's and Ag's filled d levels too high, so such a compound's gap is typically 0.6 to 1.1 eV too narrow, and can close.", "With spin–orbit coupling a gap in r²SCAN+rVV10 is usually too narrow, so it needn't be nearer the real one than the gap without."], "caution": "Some of these results are doubtful; see the notes after them.", "structure": {"cell": {"a": 19.234, "b": 5.514, "c": 7.237, "beta": 96.31}, "sites": [["Tl", "2a", 0, 0, 0], ["Tl", "4c", 0.1785, 0.5091, 0.2071], ["Cu", "2b", 0, 0.747, 0.5], ["Cu", "4c", 0.1263, 0.2452, 0.6808], ["Ta", "4c", 0.1317, 0.7449, 0.6911], ["S", "4c", 0.0383, 0.5094, 0.7564], ["S", "4c", 0.0945, 0.9798, 0.436], ["S", "4c", 0.1663, 1.0016, 0.9319], ["S", "4c", 0.2191, 0.4918, 0.6293]], "relaxed_in": "r²SCAN+rVV10", "starting_structure": "a calculated one from the Materials Project"}, "values": {"host_band_gap_eV": 2.62, "stable_charges": null, "transition_levels": [{"charges": "+3/+1", "above_valence_band_eV": null, "below_conduction_band_eV": null}, {"charges": "+1/-1", "above_valence_band_eV": 0.96, "below_conduction_band_eV": 1.66}, {"charges": "-1/-3", "above_valence_band_eV": 1.66, "below_conduction_band_eV": 0.96}, {"charges": "-3/-5", "above_valence_band_eV": 2.24, "below_conduction_band_eV": 0.38}]}, "ground_state": {"method": "r²SCAN+rVV10", "program": "our DFT code", "energy_above_hull_meV_per_atom": 0, "magnetic_order": "none"}, "notes_on_the_results": {"notes": ["VASP then ran HSE06 on nine of the defect's structures and on the perfect cell, with the atoms held. Those are the states that were stable in r²SCAN or might become so, and the hybrid hasn't tested any other charge. The valence-band top is the perfect cell's highest level, moved by r²SCAN's step from its k-point to the true top, and the gap of 2.6 eV is HSE06's by our DFT code. These values leave out spin–orbit coupling, which narrows the ground state's gap by 0.22 eV.", "A hybrid can put a charge's structures and spins in another order than r²SCAN+rVV10 does, and tends to favour bonds between anions. So any other one that r²SCAN+rVV10 had relaxed was to be repeated too, if by r²SCAN+rVV10's differences of energy it would come within 0.2 eV of being stable in HSE06, within 0.5 eV at a charge that HSE06 hadn't yet run, or within 0.8 eV where it has more such bonds than r²SCAN+rVV10's choice. That added one run, at a charge of +1. For the charge of +1, a state with one more such bond lies 0.62 eV below the first one that HSE06 ran, and takes its place. r²SCAN+rVV10 had put it about as low as its own choice. One further state at a charge of +2 was left out, since r²SCAN+rVV10 holds its carriers only loosely. It may be stable all the same.", "As the Fermi level rises through the gap, the defect's charge seems to go from +3 to +1, then −1, then −3, then −5. (+3/+1) isn't settled: at a charge of +2, its electron might trap itself in so polar a crystal, and no distortion that would trap it was calculated. Whatever that state's energy, the charges +3 and +1 cross 0.06 eV above the valence-band top and 2.56 eV below the conduction-band bottom. The charge of +1 may not be stable at all, since the state at a charge of +2 may lie lower. (+1/−1) lies 0.96 eV above the valence-band top and 1.66 eV below the conduction-band bottom. It takes more than one electron at once, but there the charge 0 lies 0.03 eV higher, so near that a negative U isn't shown. (−1/−3) lies 1.66 eV above the valence-band top and 0.96 eV below the conduction-band bottom. It takes more than one electron at once (negative U), and there the charge −2 lies 0.41 eV higher. (−3/−5) lies 2.24 eV above the valence-band top and 0.38 eV below the conduction-band bottom. It takes more than one electron at once (negative U), and there the charge −4 lies 0.47 eV higher.", "At a charge of −5, one Tl atom nearby moves 1.0 Å towards the site, and then has 4 S at 2.85 to 3.31 Å and 1 Cu at 3.13 Å, while 4 other Tl atoms move 0.6 to 1.0 Å towards the site. At a charge of −3, one Tl atom nearby moves 1.0 Å towards the site, and then has 3 S at 2.80 to 3.30 Å, while 3 other Tl atoms move 0.6 to 0.7 Å towards the site, and two S have formed a bond of 2.11 Å. At a charge of −1, one S atom nearby moves 1.7 Å towards the site, and then has 2 S at 2.06 to 2.11 Å. At a charge of +1, one S atom nearby moves 2.1 Å, and then has 2 S at 2.03 to 2.07 Å, while one other S atom moves 1.7 Å towards the site, and 4 atoms have between them formed 3 S–S bonds of 2.03 to 2.15 Å. At a charge of +3, one S atom nearby moves 1.7 Å towards the site, and then has 2 S at 2.04 to 2.08 Å, while one other S atom moves 1.5 Å towards the site, and 4 atoms have between them formed 3 S–S bonds of 2.04 to 2.08 Å.", "At a charge of +3 a carrier has a wide orbital, which in so small a cell gains up to 0.09 eV too much by exchange with itself, so it may be bound that much less.", "At a charge of −3 or above, the vacancy's holes can bond the anions around it in many ways. So further starting structures brought those anions together, or moved one towards the empty site. The most promising new structures, if any, were also relaxed in r²SCAN+rVV10, and count where it finds them clearly lower. A still lower one isn't ruled out. At a charge of −5 the correction for the cell's size is 3.3 eV. It takes the charge as a point, and hasn't been tested here at so high a charge, so what rests on that state is less sure than usual.", "The study in r²SCAN has these doubts, which the hybrid hasn't tested. With the Fermi level at the conduction-band bottom, Cu on Ta's site and a distant vacancy of Cu together may cost less, so there this vacancy may turn into such a pair."], "on_the_method": {"known_error": "This sort of defect wasn't checked systematically, but donors' levels deeper than 0.1 eV were 0.3 eV from measured ones on average, and anion vacancies' 0.5 eV."}}, "run_times": {"this_property": ["Our DFT code, r²SCAN single point (16 atoms, 30 k-points): 19 s on 4 vCPUs (AMD EPYC).", "Our DFT code, r²SCAN single point (16 atoms, 135 k-points): 12 s on 16 vCPUs (AMD EPYC).", "Our DFT code, r²SCAN single point with band energies, 2 runs (16 atoms, 30 k-points): 11 s (bands at 27 k-points) and 27 s (bands at 79 k-points) on 16 vCPUs (AMD EPYC).", "Our DFT code, HSE06 single point with band energies (16 atoms, 30 k-points, bands at 2 k-points): 3.1 min on 16 vCPUs (Intel Xeon).", "Our DFT code, r²SCAN single point with band energies (16 atoms, 48 k-points, bands at 4 k-points): 36 s on 4 vCPUs (Intel Xeon).", "Our DFT code, r²SCAN DFPT Γ-point phonons, permittivity and Born charges with their ground state (16 atoms, 48 k-points, further k-points of its own for the field's response): 2.4 min on 16 vCPUs (Intel Xeon).", "Our DFT code, r²SCAN DFPT Γ-point phonons with their ground state (16 atoms, 162 k-points): 4.1 min on 16 vCPUs (Intel Xeon).", "pydefect, finite-size charge corrections, 93 runs: 1 to 4 s each on 4 vCPUs, summing to 3.1 min.", "Its runs, timed or not, include those on the perfect crystal, and the semilocal search for the defect's structures."]}}